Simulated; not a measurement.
{"formula": "EuZr(BO3)2", "space_group": "R-3", "property": "electric field gradients and quadrupole couplings", "method": {"name": "r²SCAN", "program": "dft", "known_error": "In our tests on 74 crystals, none a known magnet or with a U, 83 quadrupole couplings lay typically 10% from the measured ones, but small ones can be far off, and in four salts with nearly degenerate d orbitals Fe's Mössbauer splittings were mostly 1.6 to 3 times too large."}, "notes": ["The gradients are for atoms at rest. Vzz is the tensor's principal value of largest size. A coupling is the size of eQVzz/h, for the isotope's tabulated quadrupole moment Q (Stone, IAEA, INDC(NDS)-0833, 2021).", "Spin–orbit coupling is left out, which can move the gradients at and beside Eu. In our tests it moved some heavy elements' by next to nothing, and Bi's in Bi₂Se₃ by over half.", "We haven't compared a gradient at Eu with measurement, so the known error doesn't cover it.", "The gradients are those of the magnetic state, whose order, uneven filling of the orbitals or slight distortion can give a site a gradient or an asymmetry that the structure's symmetry forbids. Where it makes a site's atoms differ, the largest is given. An NQR line leaves out the hyperfine field of that order, which would split it.", "The remaining notes are on the crystal's structure and ground state.", "r²SCAN can make the volume of a compound of divalent Eu 5% too small.", "r²SCAN puts europium's filled 4f states too high, so the real gap may be much wider than r²SCAN's.", "r²SCAN can choose the wrong magnetic order, or give one to a crystal that really has none."], "caution": "Some of these results are doubtful; see the notes after them.", "values": {"sites": {"Eu": {"Vzz_1e21_V_per_m2": -4.12, "asymmetry": 0.0, "isotope": "151Eu", "quadrupole_coupling_size_MHz": 89.9, "highest_NQR_line_MHz": 27.0}, "Zr": {"Vzz_1e21_V_per_m2": -1.95, "asymmetry": 0.0, "isotope": "91Zr", "quadrupole_coupling_size_MHz": 8.31, "highest_NQR_line_MHz": 2.49}, "B": {"Vzz_1e21_V_per_m2": 2.7, "asymmetry": 0.0, "Vzz_axis": "along c", "isotope": "11B", "quadrupole_coupling_size_MHz": 2.65, "highest_NQR_line_MHz": 1.33}, "O": {"Vzz_1e21_V_per_m2": -5.34, "asymmetry": 0.98, "isotope": "17O", "quadrupole_coupling_size_MHz": 3.31, "highest_NQR_line_MHz": 0.878}}}, "structure": {"cell": {"a": 5.043, "c": 16.598}, "sites": [["Eu", "3a", 0, 0, 0], ["Zr", "3b", 0, 0, 0.5], ["B", "6c", 0, 0, 0.2406], ["O", "18f", 0.038, 0.4247, 0.9083]], "relaxed_in": "r²SCAN", "starting_structure": "a calculated one, made by putting other elements into a structure from the Materials Project or the Crystallography Open Database and relaxing it with the learned potential PET-OMat"}, "ground_state": {"method": "r²SCAN", "program": "dft", "energy_above_hull_meV_per_atom": 0, "magnetic_order": "ferromagnetic", "kind_of_order_is_decided_in_this_method": false}, "notes_on_the_results": {"notes": ["By Löwdin's projections, B's p orbital along the axis of Vzz holds 0.52 electrons, and the two across it 0.64 each on average. These counts move charge from anions to cations, so they compare only between sites with like neighbours, and to about 0.03 electron. In our tests an imbalance of under 0.2 electron followed the gradient poorly.", "Where the asymmetry is near 1, Vzz's sign and axis say little.", "The remaining notes are on the crystal's structure and ground state.", "The magnetic order is undecided, since the lowest states are too close to rank with confidence.", "The gap depends on the order: in r²SCAN and on the same k-points, another state, with opposed spins and no net moment, has a gap that is 0.06 eV wider."]}, "run_times": {"this_property": ["r²SCAN single point with electric field gradients (10 atoms, 400 k-points, spin-polarised): 18 s on 16 vCPUs (Intel Xeon).", "r²SCAN single point (10 atoms, 400 k-points, spin-polarised): 19 s on 16 vCPUs (Intel Xeon).", "Together these used 9.9 vCPU-minutes."]}}